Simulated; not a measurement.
{"formula": "LaRh12B6", "space_group": "R-3m", "property": "optical response and colour of a metal", "method": {"name": "r²SCAN", "program": "dft", "known_error": "In our tests on 21 metals, its reflectance near 633 nm missed the measured one by 4 percentage points in the median, but by 19 to 28 in copper, TiN and AuAl₂, and in an earlier test by 38 in VN."}, "notes": ["The spectrum is that of independent particles, without local fields or spin–orbit coupling. The free electrons' damping isn't calculated, but taken as 0.1 eV. The transitions between bands are smeared by 0.1 eV, and their lifetimes, which would smooth peaks and dips, are left out.", "A reflectance is a flat surface's at normal incidence, and the colour is that of its mirror reflection in daylight. They and ε are means over polarisations. The film is free-standing and has that mean ε, and the sunlight is AM1.5G. The sphere is far smaller than the wavelength, and a value for a range is a mean over photon energy.", "r²SCAN misplaces the f levels of La, so the transitions from or to them are unreliable.", "The lowest plasmon is taken as the first energy at which ε₁ rises through zero with an ε₂ under 2, or under 5 if that zero is sharp. The strongest peak of energy loss can lie far higher. Over 8 eV ε₁ often grazes zero, so the plasmon can be many eV wide, and another zero could have counted. Its energy hasn't been tested against measurement."], "structure": {"cell": {"a": 10.188, "c": 8.002}, "sites": [["La", "3a", 0, 0, 0], ["Rh", "18g", 0.3658, 0, 0.5], ["Rh", "18h", 0.0883, 0.9117, 0.3633], ["B", "18h", 0.1446, 0.8554, 0.6241]], "relaxed_in": "r²SCAN", "starting_structure": "a calculated one from the Alexandria database"}, "values": {"unscreened_plasma_energy_of_free_electrons_eV": 3.2, "least_unscreened_plasma_energy_over_polarisations_eV": 3.05, "polarisation_of_plasmon_and_onset": "along c", "lowest_plasmon_eV": 10.64, "interband_onset_eV": null, "reflectance_percent": {"450 nm": 56, "550 nm": 57, "633 nm": 59, "650 nm": 59}, "permittivity_at_633_nm": {"ε1": -1.9, "ε2": 25}, "interband_ε2": {"0.5 eV": 98, "0.75 eV": 50, "1 eV": 41, "1.25 eV": 33, "1.5 eV": 30, "2 eV": 25, "3 eV": 16, "5 eV": 8.8}, "plasmonic_quality_−ε1/ε2_at_633_nm": 0.08, "colour_CIELAB": {"L*": 80, "a*": 1, "b*": 1, "C*": 1}, "sunlight_absorbed_by_an_opaque_piece_percent": 38, "daylight_through_a_10_nm_film_percent": 19, "width_of_hyperbolic_range_eV": 0.0, "absorption_of_a_small_sphere_in_water_um2_per_um3": {"400 to 700 nm": 13, "700 to 1350 nm": 4.4}, "mean_interband_ε2_from_800_to_2500_nm": 45}, "ground_state": {"method": "r²SCAN", "program": "dft", "energy_above_hull_meV_per_atom": 19, "magnetic_order": "none"}, "notes_on_the_results": {"notes": ["The free electrons' plasma energy is 3.20 eV (3.1 across c and 3.5 along c). The plasmon is given for light polarised along c, where the crystal conducts best. That polarisation's ε₁ first rises through zero at 1.46 eV, but with an ε₂ of 26 that is too damped to count as a plasmon. The lowest zero that is sharp, or has little loss, is the plasmon at 10.64 eV.", "For light polarised along c, the ε₂ of the transitions between bands is already over 1 at 0.3 eV, the lowest energy that is looked at, so no onset is given. A clear window, in which it stays under 1 just above the plasmon, is looked for only where the plasmon lies under 5 eV.", "The absorption of a small sphere of it in water has no strong, clear peak between 0.5 and 5 eV, but rises to 50 μm² per μm³ by 5 eV. The sphere's plasmon needs ε₁ near −3.5 and a small ε₂.", "From 1.47 eV to 1.77 eV, ε₁ is negative for one polarisation and positive for another, and that is the widest of several such stretches. But to count as hyperbolic it has to be larger in size than ε₂ in both, and no such range is 0.05 eV wide. Within that stretch it comes nearest at 1.67 eV, where ε is −2.4 + 30i across c and 2.3 + 28i along c."]}, "run_times": {"this_property": ["r²SCAN single point with independent-particle optics (19 atoms, 7×7×7 k-mesh, 268 bands, k·p interpolation between the k-points): 2.3 min on 16 vCPUs (Intel Xeon)."]}}